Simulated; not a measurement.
{"formula": "ZnTiAs2O6", "space_group": "Pm", "property": "Bader charges", "method": {"name": "r²SCAN, with Bader's analysis of the density", "program": "our DFT code", "known_error": "In our tests on over 100 crystals, our DFT code's and VASP's mean charges of an element differed by 0.01 e in the median, and by about 0.3 e at most, in perchlorates, where our DFT code's match a calculation with all the electrons."}, "notes": ["Sites are numbered by element in the order of the structure's list, and are given only where an element's atoms differ by 0.05 e or more.", "A Bader charge is not an oxidation state: in a salt it's usually smaller, and in an alloy it also counts how the atoms share the space.", "Our own script averages the atoms' charges, and gives any maximum of the density on a bond between two like atoms of a non-metal or metalloid to those atoms.", "The remaining notes are on the crystal's structure and ground state.", "In a wide-gap oxide of Ti, V, Nb, Ta, Mo or W, the gap in r²SCAN is typically 0 to 15% below the measured edge of absorption, by our tests."], "caution": "The crystal's structure or ground state is in some doubt; see the notes after the results.", "structure": {"cell": {"a": 3.911, "b": 5.671, "c": 6.163, "beta": 94.81}, "sites": [["Zn", "1a", 0, 0, 0], ["Ti", "1b", 0.0213, 0.5, 0.4494], ["As", "1a", 0.3913, 0, 0.6072], ["As", "1b", 0.3694, 0.5, 0.086], ["O", "1a", 0.5075, 0, 0.8891], ["O", "1b", 0.5509, 0.5, 0.3792], ["O", "2c", 0.086, 0.2413, 0.6298], ["O", "2c", 0.078, 0.2843, 0.1714]], "relaxed_in": "r²SCAN", "starting_structure": "a calculated one from the Alexandria database"}, "values": {"mean_charges_e": {"Zn": 1.39, "Ti": 2.33, "As": 1.81, "O": -1.22}, "charges_of_unlike_sites_e": {"O1": -1.25, "O2": -1.21, "O3": -1.19, "O4": -1.25}, "mean_basin_volumes_Å3": {"Zn": 10.5, "Ti": 7.3, "As": 16.5, "O": 14.2}}, "ground_state": {"method": "r²SCAN", "program": "our DFT code", "energy_above_hull_meV_per_atom": 75, "magnetic_order": "none"}, "notes_on_the_results": {"notes": ["The remaining notes are on the crystal's structure and ground state.", "The crystal's relaxation moved far from the starting structure."]}, "run_times": {"this_property": ["Our DFT code, r²SCAN single point with Bader charges (10 atoms, 300 k-points): 33 s on 4 vCPUs (AMD EPYC)."]}}